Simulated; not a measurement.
{"formula": "ScZr2Fe4Ge4", "space_group": "Immm", "property": "electric field gradients and quadrupole couplings", "method": {"name": "r²SCAN", "program": "dft", "known_error": "In our tests on 74 crystals, none a known magnet or with a U, 83 quadrupole couplings lay typically 10% from the measured ones, but small ones can be far off, and in four salts with nearly degenerate d orbitals Fe's Mössbauer splittings were mostly 1.6 to 3 times too large."}, "notes": ["The gradients are for atoms at rest. Vzz is the tensor's principal value of largest size. A coupling is the size of eQVzz/h, for the isotope's tabulated quadrupole moment Q (Stone, IAEA, INDC(NDS)-0833, 2021). A site's number counts its element's sites in the structure's order.", "The gradients are those of the magnetic state, whose order, uneven filling of the orbitals or slight distortion can give a site a gradient or an asymmetry that the structure's symmetry forbids. Where it makes a site's atoms differ, the largest is given. An NQR line leaves out the hyperfine field of that order, which would split it.", "The remaining notes are on the crystal's structure and ground state.", "r²SCAN puts the magnetic metals Cr, Fe and Co too low in energy beside many of their compounds, so one that has been made can seem unstable, most of all where that element is among its competing phases.", "r²SCAN can give a metal moments that are too large, or that the real one lacks, and can choose the wrong order."], "caution": "Some of these results are doubtful; see the notes after them.", "structure": {"cell": {"a": 4.007, "b": 6.645, "c": 13.027}, "sites": [["Sc", "2a", 0, 0, 0], ["Zr", "4j", 0.5, 0, 0.3725], ["Fe", "8l", 0, 0.3158, 0.3246], ["Ge", "4h", 0, 0.1959, 0.5], ["Ge", "4i", 0, 0, 0.2198]], "relaxed_in": "r²SCAN", "starting_structure": "a calculated one from the Open Quantum Materials Database"}, "values": {"sites": {"Sc": {"Vzz_1e21_V_per_m2": -1.07, "asymmetry": 0.2, "Vzz_axis": "along c (towards a neighbouring Ge)", "isotope": "45Sc", "quadrupole_coupling_size_MHz": 5.7, "highest_NQR_line_MHz": 1.22}, "Zr": {"Vzz_1e21_V_per_m2": -5.36, "asymmetry": 0.16, "isotope": "91Zr", "quadrupole_coupling_size_MHz": 22.8, "highest_NQR_line_MHz": 6.81}, "Fe": {"Vzz_1e21_V_per_m2": -4.27, "asymmetry": 0.06}, "Ge1": {"Vzz_1e21_V_per_m2": 9.0, "asymmetry": 0.69, "isotope": "73Ge", "quadrupole_coupling_size_MHz": 42.6, "highest_NQR_line_MHz": 6.83}, "Ge2": {"Vzz_1e21_V_per_m2": -6.99, "asymmetry": 0.17, "isotope": "73Ge", "quadrupole_coupling_size_MHz": 33.1, "highest_NQR_line_MHz": 5.51}}}, "ground_state": {"method": "r²SCAN", "program": "dft", "energy_above_hull_meV_per_atom": 24, "magnetic_order": "antiferromagnetic"}, "notes_on_the_results": {"notes": ["At Zr, Fe, Ge1 and Ge2, a coarser mesh of k-points may change the gradient by up to a quarter, or by 0.04 × 10²¹ V/m² where it is small.", "The remaining notes are on the crystal's structure and ground state.", "In its magnetic order, a distortion strains the crystal by up to 0.2% and shifts atoms by up to 0.02 Å, which is averaged out in the structure that is given."]}, "run_times": {"this_property": ["r²SCAN single point with electric field gradients, 2 runs (22 atoms, spin-polarised): 86 s (256 k-points) and 2.5 min (576 k-points) on 16 vCPUs (AMD EPYC)."]}}